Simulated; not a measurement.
{"formula": "Sn2O(SO4)", "space_group": "P-42_1c", "property": "point defect", "of": {"defect": "La on Sn's site", "site": ["Sn", "8e", 0.005, 0.1618, 0.1337]}, "method": {"name": "HSE06 supercell at one k-point, with the atoms held where r²SCAN left them after a search in PBEsol, and corrected for its size", "program": "VASP 6.6.1, with our DFT code for the band gap and the permittivities, and pydefect 0.10.1 for the correction"}, "notes": ["Where La has a partly filled d or f shell, its levels are less sure, since its structures and spins come from semilocal functionals, and a hybrid too can misplace such a shell.", "This La has its usual valence at a charge of +1, so at −1 the last electrons may be trapped on the host's atoms beside it. Only the nearest neighbours are listed, so longer bonds may be left out.", "The remaining notes are on the crystal's structure and ground state.", "The gap in r²SCAN is typically 20 to 30% too narrow, by our tests."], "caution": "Some of these results are doubtful; see the notes after them.", "structure": {"cell": {"a": 10.979, "c": 8.974}, "sites": [["Sn", "8e", 0.005, 0.1618, 0.1337], ["Sn", "8e", 0.0154, 0.2896, 0.757], ["S", "8e", 0.2072, 0.7925, 0.5078], ["O", "8e", 0.0169, 0.1266, 0.8881], ["O", "8e", 0.102, 0.8322, 0.5989], ["O", "8e", 0.1521, 0.321, 0.438], ["O", "8e", 0.1583, 0.7151, 0.0055], ["O", "8e", 0.1653, 0.1871, 0.65]], "relaxed_in": "r²SCAN", "starting_structure": "a calculated one from the Materials Project"}, "values": {"host_band_gap_eV": 4.59, "stable_charges": null, "transition_levels": [{"charges": "+1/-1", "above_valence_band_eV": null, "below_conduction_band_eV": null}]}, "ground_state": {"method": "r²SCAN", "program": "our DFT code", "energy_above_hull_meV_per_atom": 164, "magnetic_order": "none"}, "notes_on_the_results": {"notes": ["Charges from +1 to −1 were calculated, in a supercell of 128 atoms whose images lie 14.2 Å apart. There, at one mean-value k-point, away from Γ, VASP relaxed 13 defect structures with PBEsol, and then, with r²SCAN, the best at each charge that the defect held. A relaxation stops, often at its first step in the second functional, once it is predicted to gain under 4 meV more in the first or 8 meV in the second, and that gain is counted. One that runs out of steps may have up to 50 meV left. The size correction (after Kumagai and Oba) uses a static permittivity of 15.7 to 17.3 by axis. Of two sites it is on the one that is lowest at a charge of +1, by 0.31 eV in PBEsol. Its other charges were started only there, and on another site its levels may differ.", "VASP then ran HSE06 on three of the defect's structures and on the perfect cell, with the atoms held. Those are the states that were stable in r²SCAN or might become so, with any other spin that lay lowest in PBEsol but that neither of the two could hold, and the hybrid hasn't tested any other charge. The valence-band top is the perfect cell's highest level, moved by r²SCAN's step from its k-point to the true top, and the gap of 4.6 eV is HSE06's by our DFT code. These values leave out spin–orbit coupling, which narrows the ground state's gap by 0.02 eV.", "The study in r²SCAN has these doubts. At a charge of 0 the electron settles on La, whose empty 4f levels r²SCAN puts too low, so that charge's energy and levels aren't settled. Whether a charge more negative than 0 is stable isn't known, since that turns on an energy that this method can't give. The hybrid ran only on its structures, so a level beside a charge of 0 isn't settled here either.", "As the Fermi level rises through the gap, the defect's charge seems to go from +1 to −1. (+1/−1) isn't settled: at a charge of 0, the study in r²SCAN, with self-interaction taken out, traps its electron, and the hybrid binds it less than that study does, and by under 0.6 eV if at all, on a structure from that study. Whatever that state's energy, the charges +1 and −1 cross 3.74 eV above the valence-band top and 0.86 eV below the conduction-band bottom, so the donor level is at least that deep. The charge of −1 may not be stable at all, since the state at a charge of 0 may lie lower.", "Counting from the valence-band top, the study from r²SCAN's energies, in the same gap, has (+1/0) at 3.23 eV; (0/−1) unsettled at 4.11 eV. That study's energy at a charge of 0 isn't plain r²SCAN's, whose self-interaction tends to spread a carrier. The trapped electron's energy is taken from its orbital, as calculated in the same structure without that carrier. Not all of that study's levels are settled.", "At a charge of +1, it has 9 O at 2.40 to 2.80 Å, where Sn had 5 O at 2.16 to 2.87 Å, and lies 0.3 Å off the site, and 4 O atoms have moved 0.6 to 0.7 Å towards the defect's site. At a charge of −1, it has 9 O at 2.45 to 2.82 Å, where Sn had 4 O at 2.16 to 2.52 Å, and lies 0.4 Å off the site, and one Sn atom has moved 1.5 Å off its site.", "With self-interaction taken out, the study in r²SCAN traps an electron 1.37 eV from the conduction-band bottom, at a charge of 0. Methods can differ by half an eV or more on such a carrier, even on one structure.", "These further numbers aren't settled. A state at a charge of 0 isn't counted, since a carrier is bound less than in r²SCAN with its self-interaction taken out. If it is counted, then by HSE06's own states, at +1, 0 and −1, (+1/0) lies 0.39 eV inside the conduction band.", "HSE06 often makes so wide a gap too narrow, by a few tenths of an eV or, in the widest, by over 2 eV, so levels may lie further from one edge or both than is given, and one just inside the true gap may be missed.", "The remaining notes are on the crystal's structure and ground state.", "Learned potentials relaxed some other structures of this formula and put them higher, and DFT didn't calculate them, so one may still be lower."], "on_the_method": {"known_error": "Twenty donors' levels were 0.13 eV from measured ones on average, but the eight deeper than 0.1 eV were 0.3 off and the worst 1.2."}}, "run_times": {"this_property": ["Our DFT code, r²SCAN single point, 2 runs (64 atoms): 30 s (3×3×3 k-mesh) and 2.2 min (54 k-points) on 4 vCPUs (Intel Xeon).", "Our DFT code, HSE06 single point (64 atoms, 4 k-points): 5.3 min on 32 vCPUs (Intel Xeon).", "Our DFT code, r²SCAN single point with band energies (64 atoms, 16 k-points, bands at 4 k-points): 25 s on 16 vCPUs (Intel Xeon).", "Our DFT code, r²SCAN DFPT Γ-point phonons, permittivity and Born charges with their ground state (64 atoms, 3×3×3 k-mesh, further k-points of its own for the field's response): 9.2 min on 16 vCPUs (AMD EPYC).", "pydefect, finite-size charge corrections, 22 runs: 2 to 4 s each on 4 vCPUs, summing to 49 s.", "Its runs, timed or not, include those on the perfect crystal, and the semilocal search for the defect's structures."]}}